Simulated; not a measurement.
{"formula": "Ti4WBi2", "space_group": "I4/mcm", "property": "a calculation that gave no result", "of": {"calculation": "magnetocrystalline anisotropy", "settings": {"functional": "r2SCAN", "self-consistent": false}}, "method": {"name": "magnetocrystalline anisotropy, for the crystal as relaxed in r²SCAN", "program": "dft"}, "caution": "The crystal's structure or ground state is in some doubt; see the notes after the results.", "structure": {"cell": {"a": 10.63, "c": 5.22}, "sites": [["Ti", "16k", 0.0844, 0.203, 0], ["W", "4a", 0, 0, 0.25], ["Bi", "8h", 0.1414, 0.6414, 0]], "relaxed_in": "r²SCAN", "starting_structure": "a calculated one, made by putting other elements into a structure from the Materials Project or the Crystallography Open Database and relaxing it with the learned potential PET-OMat"}, "ground_state": {"method": "r²SCAN", "program": "dft", "energy_above_hull_meV_per_atom": 73, "magnetic_order": "antiferromagnetic", "kind_of_order_is_decided_in_this_method": false}, "notes_on_the_results": {"notes": ["The anisotropy is not settled, since the spins' response to spin–orbit coupling could not be solved.", "The remaining notes are on the crystal's structure and ground state.", "The magnetic order is undecided, since the lowest states are too close to rank with confidence. Only some starts reach its moments, and DFT often gives such a metal moments that the real one lacks, so this one's may not be real."]}, "run_times": {"this_calculation": ["r²SCAN single point with force-theorem magnetic anisotropy, stopped by an error (14 atoms, 192 k-points, spin-polarised): 95 s on 16 vCPUs (AMD EPYC)."]}}